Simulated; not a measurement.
{"formula": "Ag6SeSF2", "space_group": "P1", "property": "dielectric response", "method": {"name": "r²SCAN perturbation theory, at 0 K", "program": "dft", "known_error": "In our tests against measurements, in r²SCAN, electronic permittivities over 5, in transition metals' compounds, were typically 16% too high (12 crystals), and static ones under 20 in those compounds were 13% off (10, mostly measured at room temperature)."}, "notes": ["In our tests on crystals that have gaps under 1.5 eV and no Pb or Bi, the electronic permittivity was up to 40% off.", "The indices and the reflectance, at normal incidence, hold well below the gap and above the vibrations, and the polarisability is by Clausius and Mossotti's relation. A single permittivity is a mean over directions, and the single index and the reflectance follow from the mean electronic permittivity. The principal indices are listed lowest first, and the birefringence is their spread.", "Tensors have x along a and y in the plane of a and b, and a Born tensor is that of the atom at its site's listed position, with a row for each direction of the field. An element's sites are numbered in the structure's order.", "The listed frequencies are harmonic, at Γ and transverse, with each degenerate set given once. Stability away from Γ wasn't calculated.", "The static permittivity is for a cell that keeps its shape, so it leaves out any part from a piezoelectric strain.", "The remaining notes are on the crystal's structure and ground state.", "r²SCAN puts Cu's and Ag's filled d levels too high, so such a compound's gap is typically 0.6 to 1.1 eV too narrow, and can close."], "caution": "Some of these results are doubtful; see the notes after them.", "structure": {"cell": {"a": 6.123, "b": 6.396, "c": 6.385, "alpha": 61.15, "beta": 64.39, "gamma": 62.47}, "sites": [["Ag", "1a", 0, 0, 0], ["Ag", "1a", 0.0258, 0.6277, 0.8346], ["Ag", "1a", 0.0957, 0.4034, 0.5078], ["Ag", "1a", 0.3201, 0.8047, 0.3064], ["Ag", "1a", 0.5473, 0.837, 0.6215], ["Ag", "1a", 0.6477, 0.2969, 0.3427], ["Se", "1a", 0.3668, 0.1815, 0.8189], ["S", "1a", 0.7907, 0.6831, 0.2613], ["F", "1a", 0.6752, 0.4451, 0.9342], ["F", "1a", 1.0003, 0.0489, 0.5359]], "relaxed_in": "r²SCAN", "starting_structure": "a calculated one from the Alexandria database"}, "values": {"static_permittivity": 14.3, "electronic_permittivity": 7.47, "ionic_permittivity": 6.87, "refractive_index": 2.73, "principal_refractive_indices": [2.619, 2.69, 2.885], "birefringence": 0.266, "reflectance_below_the_gap": 0.216, "electronic_polarisability_Å3_per_formula_unit": 30.5, "static_permittivity_tensor": [[14.1, 1.8, -0.1], [1.8, 14.0, -1.3], [-0.1, -1.3, 14.9]], "electronic_permittivity_tensor": [[7.11, 0.08, -0.41], [0.08, 7.52, -0.53], [-0.41, -0.53, 7.79]], "born_charges_e": [{"site": "Ag1", "mean": 0.74, "tensor": [[0.75, 0.22, -0.25], [0.15, 0.8, -0.28], [-0.37, -0.26, 0.67]]}, {"site": "Ag2", "mean": 1.18, "tensor": [[0.88, 0.11, -0.07], [-0.06, 1.47, -0.08], [0.03, -0.17, 1.19]]}, {"site": "Ag3", "mean": 0.7, "tensor": [[0.79, -0.22, 0.27], [-0.22, 0.67, -0.09], [0.44, -0.12, 0.64]]}, {"site": "Ag4", "mean": 1.38, "tensor": [[1.36, -0.11, -0.08], [-0.1, 1.3, -0.05], [-0.13, -0.05, 1.47]]}, {"site": "Ag5", "mean": 1.05, "tensor": [[0.57, -0.16, 0.09], [-0.04, 1.36, 0.08], [0.07, 0, 1.23]]}, {"site": "Ag6", "mean": 1.22, "tensor": [[1.12, 0.17, 0], [0.13, 1.0, -0.03], [-0.16, 0.05, 1.54]]}, {"site": "Se", "mean": -1.13, "tensor": [[-0.79, -0.03, 0.25], [-0.04, -1.36, 0.02], [0.03, 0.39, -1.25]]}, {"site": "S", "mean": -1.67, "tensor": [[-1.73, -0.04, 0.04], [-0.09, -1.49, 0.18], [0.1, -0.04, -1.8]]}, {"site": "F1", "mean": -1.69, "tensor": [[-1.34, 0.1, -0.14], [0.19, -1.71, 0.19], [-0.1, 0.22, -2.02]]}, {"site": "F2", "mean": -1.78, "tensor": [[-1.62, -0.05, -0.11], [0.09, -2.05, 0.05], [0.08, -0.02, -1.68]]}], "infrared_active_frequencies_cm-1": [33, 38, 45, 52, 54, 61, 71, 74, 77, 85, 94, 103, 104, 107, 120, 133, 159, 159, 165, 175, 179, 195, 231, 260, 278, 293, 294], "permittivity_that_each_adds": [0.84, 0.11, 0.54, 0.01, 0.04, 0.48, 0.28, 0.28, 0.28, 0.03, 0.07, 0.35, 0.23, 0.52, 0.01, 0.57, 0.22, 0.25, 0.05, 0.44, 0.34, 0.04, 0.23, 0.29, 0.19, 0.14, 0.03], "other_optical_frequencies_cm-1": [], "highest_polar_longitudinal_frequency_cm-1": 303}, "ground_state": {"method": "r²SCAN", "program": "dft", "energy_above_hull_meV_per_atom": 17, "magnetic_order": "none"}, "notes_on_the_results": {"notes": ["The k-mesh may be coarse for the vibrations. It wasn't refined further, since a small error in their forces would change the static permittivity by under 4%.", "The least direct gap is only 1.26 eV in r²SCAN, whose gaps are usually too narrow, so the electronic permittivity and the figures that grow with it may be too large. In our tests r²SCAN's ε∞ was 7% above measurement in GaAs, but 29% in Cu₂O, whose band edge has d states.", "Of the 6.87 that the ions add to the mean permittivity, 0.84 comes from the vibration at 33 cm⁻¹ (kinetic energy 91% Ag) and 0.57 from that at 133 cm⁻¹ (56% F, 31% Ag and 12% Se). The polar vibrations' mean frequency, weighted by what each adds and taken over inverse squares, is 65 cm⁻¹.", "The lowest optical vibration's kinetic energy is 91% Ag, and the highest one's 49% S, 39% F and 12% Ag."]}, "run_times": {"this_property": ["r²SCAN DFPT Γ-point phonons, permittivity and Born charges with their ground state (10 atoms, 5×5×5 k-mesh, further k-points of its own for the field's response): 5.0 min on 16 vCPUs (Intel Xeon)."]}}